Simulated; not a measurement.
{"formula": "RhAuIn4", "space_group": "P4/mmm", "property": "surface energy and work function", "of": {"face": "(0 0 1)", "termination": "half a plane of Au, with 2 In at 1.73 Å beneath it as cut"}, "method": {"name": "r²SCAN on a slab", "program": "dft", "known_error": "In our r²SCAN tests, work functions were 0.2 eV too low on average and up to 0.7 (37 faces of 16 crystals), and five elements' mean surface energies within 21% of measurement; compounds' are untested."}, "notes": ["The surface stress is rough: in our test on one face of a metal, it went from 0.8 to 1.9 N/m with the mesh and the thickness.", "The cut leaves half of one plane on each side, and a face that ends in a whole plane can have very different values.", "The cut breaks 19.6 Au–In (2.84 Å) and 9.8 In–In (3.46 Å) bonds per nm², for the two new faces together.", "The slab is bare and stoichiometric. A learned potential (PET-OMat) chose its cut and starting positions, from which r²SCAN relaxed it. A reconstruction may have been missed, and no other thickness was tried.", "The values leave out spin–orbit coupling."], "structure": {"cell": {"a": 4.512, "c": 6.561}, "sites": [["Rh", "1a", 0, 0, 0], ["Au", "1d", 0.5, 0.5, 0.5], ["In", "4i", 0, 0.5, 0.2365]], "relaxed_in": "r²SCAN", "starting_structure": "a calculated one from the Alexandria database", "slab": {"atoms": 24, "thickness_A": 13.1, "surface_cell": {"a": 6.38, "b": 6.38, "gamma": 90.0}}}, "values": {"surface_energy_J_per_m2": 0.92, "work_function_eV": 4.28, "tensile_surface_stress_averaged_over_directions_N_per_m": 0.0, "outer_atoms_move_out_from_slab_middle_A": {"Au": -0.36}}, "ground_state": {"method": "r²SCAN", "program": "dft", "energy_above_hull_meV_per_atom": 2, "magnetic_order": "none"}, "notes_on_the_results": {"notes": ["Another cut of this face gives 0.9 J/m², as the mean of its two sides."]}, "run_times": {"this_property": ["The learned potential PET-OMat, first guess at the structure, which DFT may not use (6 atoms): 9 s on 4 vCPUs (AMD EPYC).", "The learned potential PET-OMat, screening and relaxations of candidate slabs, 3 runs (at most 112 atoms): from 35 s (1 face) to 3.7 min (13 faces) on 16 vCPUs, summing to 5.1 min.", "r²SCAN relaxation in a fixed cell, 5 runs (cell with vacuum): from 25 s (24 atoms, 36 k-points, 5 steps) to 69 s (24 atoms, 36 k-points, 4 steps) on 16 vCPUs (Intel Xeon), summing to 3.6 min.", "r²SCAN single point, 7 runs: from 21 s (12 atoms, 810 k-points) to 49 s (36 atoms, 60 k-points, cell with vacuum) on 16 vCPUs, summing to 4.3 min.", "r²SCAN single point, 2 runs (6 atoms): 94 s (1,620 k-points) and 2.3 min (1,512 k-points) on 4 vCPUs (Intel Xeon).", "Together these used 3.7 vCPU-hours.", "These runs were for 5 cuts of its faces together."]}}